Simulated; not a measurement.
{"formula": "Ba2MnF6", "space_group": "P-3m1", "property": "electronic permittivity and Born charges", "method": {"name": "HSE06 perturbation theory, with the ions held, on the structure from r²SCAN+U (U = 1.7 eV on Mn), in its magnetic order and averaged over that order's domains", "program": "dft", "known_error": "In our tests of HSE06 on 15 magnetic insulators, beside four in which it gave no value or didn't finish, the electronic permittivity was typically 6% from the measured one, and no crystal's mean error was much over 10%, except in two compounds of Eu, whose values were 20 and 51% too high."}, "notes": ["The indices and the reflectance, at normal incidence, hold well below the gap and above the vibrations, and the polarisability is by Clausius and Mossotti's relation. A single permittivity is a mean over directions, and the single index and the reflectance follow from the mean electronic permittivity. The principal indices are listed lowest first, and the birefringence is their spread.", "Tensors have x along a and y in the plane of a and b, and a Born tensor is that of the atom at its site's listed position, with a row for each direction of the field.", "The remaining notes are on the crystal's structure and ground state.", "In our tests on five chlorides and bromides, the gap in r²SCAN with a U was up to 1.5 eV too narrow. We have tested no fluoride, whose gap may be several eV too narrow.", "r²SCAN+U can choose the wrong magnetic order, or give one to a crystal that really has none."], "caution": "Some of these results are doubtful; see the notes after them.", "structure": {"cell": {"a": 5.949, "c": 4.426}, "sites": [["Ba", "2d", "1/3", "2/3", 0.2677], ["Mn", "1a", 0, 0, 0], ["F", "6i", 0.1768, 0.8232, 0.7619]], "relaxed_in": "r²SCAN+U (U = 1.7 eV on Mn)", "starting_structure": "a calculated one from the Alexandria database"}, "values": {"electronic_permittivity": 2.48, "refractive_index": 1.57, "principal_refractive_indices": [1.573, 1.573, 1.577], "birefringence": 0.004, "reflectance_below_the_gap": 0.05, "electronic_polarisability_Å3_per_formula_unit": 10.7, "electronic_permittivity_tensor": [[2.47, 0, 0], [0, 2.47, 0], [0, 0, 2.49]], "born_charges_e": [{"site": "Ba", "mean": 2.7, "tensor": [[2.57, 0, 0], [0, 2.57, 0], [0, 0, 2.95]]}, {"site": "Mn", "mean": 2.31, "tensor": [[2.47, 0, 0], [0, 2.47, 0], [0, 0, 1.99]]}, {"site": "F", "mean": -1.28, "tensor": [[-1.31, 0.07, 0.2], [0.07, -1.23, -0.12], [0.19, -0.11, -1.31]]}]}, "ground_state": {"method": "r²SCAN+U", "program": "dft", "energy_above_hull_meV_per_atom": 12, "magnetic_order": "antiferromagnetic", "kind_of_order_is_decided_in_this_method": false}, "notes_on_the_results": {"notes": ["The structure's stability wasn't tested in HSE06. In r²SCAN+U a vibration at Γ is imaginary, at 93i cm⁻¹.", "The remaining notes are on the crystal's structure and ground state.", "The magnetic order is undecided, since the lowest states are too close to rank with confidence.", "The gap depends on the order: in r²SCAN+U and on the same k-points, another state, with a net moment of 5.0 μB per formula unit, has a gap that is 0.17 eV narrower."]}, "run_times": {"this_property": ["HSE06 single point (18 atoms, 16 k-points, spin-polarised): 17 s on 16 vCPUs (AMD EPYC).", "HSE06 DFPT permittivity and Born charges with their ground state (18 atoms, 16 k-points, further k-points of its own for the field's response, spin-polarised): 1.9 min on 32 vCPUs (AMD EPYC).", "Together these used 64 vCPU-minutes."]}}